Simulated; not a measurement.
{"formula": "Ti2AlSn3", "space_group": "Amm2", "property": "optical response and colour of a metal", "method": {"name": "r²SCAN", "program": "dft", "known_error": "In our tests on 21 metals, its reflectance near 633 nm missed the measured one by 4 percentage points in the median, but by 19 to 28 in copper, TiN and AuAl₂, and in an earlier test by 38 in VN."}, "notes": ["The spectrum is that of independent particles, without local fields or spin–orbit coupling. The free electrons' damping isn't calculated, but taken as 0.1 eV. The transitions between bands are smeared by 0.1 eV, and their lifetimes, which would smooth peaks and dips, are left out.", "A reflectance is a flat surface's at normal incidence, and the colour is that of its mirror reflection in daylight. They and ε are means over polarisations. The film is free-standing and has that mean ε, and the sunlight is AM1.5G. The sphere is far smaller than the wavelength, and a value for a range is a mean over photon energy.", "The lowest plasmon is taken as the first energy at which ε₁ rises through zero with an ε₂ under 2, or under 5 if that zero is sharp. The strongest peak of energy loss can lie far higher. Over 8 eV ε₁ often grazes zero, so the plasmon can be many eV wide, and another zero could have counted. Its energy hasn't been tested against measurement.", "The remaining notes are on the crystal's structure and ground state.", "r²SCAN puts grey tin, the reference for Sn, about 0.1 eV per atom too far below white tin, the metal (against the real difference in Mehl et al., arXiv:2010.07168). So a metal's formation energy can be about 0.1 eV too high for each Sn atom, as our fit to measured intermetallics also finds, with a wide scatter. That changes its energy above the hull only where elemental Sn is a competing phase."], "values": {"unscreened_plasma_energy_of_free_electrons_eV": 2.92, "least_unscreened_plasma_energy_over_polarisations_eV": 2.24, "polarisation_of_plasmon_and_onset": "along b", "lowest_plasmon_eV": 15.61, "interband_onset_eV": null, "reflectance_percent": {"450 nm": 51, "550 nm": 52, "633 nm": 51, "650 nm": 51}, "permittivity_at_633_nm": {"ε1": 11, "ε2": 23}, "interband_ε2": {"0.5 eV": 47, "0.75 eV": 28, "1 eV": 27, "1.25 eV": 26, "1.5 eV": 23, "2 eV": 23, "3 eV": 21, "5 eV": 15}, "colour_CIELAB": {"L*": 77, "a*": 0, "b*": 0, "C*": 0}, "sunlight_absorbed_by_an_opaque_piece_percent": 47, "daylight_through_a_10_nm_film_percent": 19, "width_of_hyperbolic_range_eV": 0.0, "absorption_of_a_small_sphere_in_water_um2_per_um3": {"400 to 700 nm": 9.1, "700 to 1350 nm": 4.3}, "mean_interband_ε2_from_800_to_2500_nm": 28}, "structure": {"cell": {"a": 4.027, "b": 3.916, "c": 14.99}, "sites": [["Ti", "2a", 0, 0, 0], ["Ti", "2b", 0.5, 0, 0.2052], ["Al", "2a", 0, 0, 0.3512], ["Sn", "2a", 0, 0, 0.6743], ["Sn", "2b", 0.5, 0, 0.5321], ["Sn", "2b", 0.5, 0, 0.854]], "relaxed_in": "r²SCAN", "starting_structure": "a guess, made by putting other elements into another crystal's structure, and relaxing or resizing it with learned potentials"}, "ground_state": {"method": "r²SCAN", "program": "dft", "energy_above_hull_meV_per_atom": 79, "magnetic_order": "none"}, "notes_on_the_results": {"notes": ["The free electrons' plasma energy is 2.92 eV (2.6 along a, 3.7 along b and 2.2 along c). The plasmon is given for light polarised along b, where the crystal conducts best. That polarisation's ε₁ first rises through zero at 0.70 eV, but with an ε₂ of 23 that is too damped to count as a plasmon. The lowest zero that is sharp, or has little loss, is the plasmon at 15.61 eV.", "For light polarised along b, the ε₂ of the transitions between bands is already over 1 at 0.3 eV, the lowest energy that is looked at, so no onset is given. A clear window, in which it stays under 1 just above the plasmon, is looked for only where the plasmon lies under 5 eV.", "At 633 nm, depending on the polarisation, it reflects 45% along a, 54% along b and 54% along c, a contrast of 9 points.", "The absorption of a small sphere of it in water has no strong, clear peak between 0.5 and 5 eV, but rises to 32 μm² per μm³ by 5 eV. The sphere's plasmon needs ε₁ near −3.5 and a small ε₂.", "From 0.3 eV, the lowest energy that is looked at, to 1.01 eV, ε₁ is negative for one polarisation and positive for another, and that is the widest of several such stretches. But to count as hyperbolic it has to be larger in size than ε₂ in both, and no such range is 0.05 eV wide. Within that stretch it comes nearest at 0.65 eV, where ε is −4.3 + 52i along a, −5.5 + 24i along b and 6.7 + 30i along c."]}, "run_times": {"this_property": ["r²SCAN single point with independent-particle optics (6 atoms, 540 k-points, 270-point k-mesh for the optics, 80 bands, k·p interpolation between the k-points): 79 s on 4 vCPUs (AMD EPYC)."]}}